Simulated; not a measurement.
{"film": "amorphous In–Ga–Zn oxide (In:Ga:Zn = 1:2:1)", "defect": "one H in an oxygen vacancy", "method": "Plane-wave PAW DFT in VASP 6.6.1, with the potentials In_d, Ga_d_GW, Zn, O and H, at 450 eV, in a periodic amorphous cell of about 72 metal atoms, made self-consistent at the one k-point (¼, ¼, ¼). Each run begins with a rough one in PBEsol, which in a charged cell gives a BRMIX warning, as it starts from neutral atoms. Every run is a single point at a structure that r²SCAN relaxed in our DFT code, in a cell that a learned potential had quenched. A defect's structure is a minimum from a search about one site. It needn't be the lowest there, nor its charge the stable one. The cell has one defect for about 100 O, and a uniform background cancels any charge. Its O are matched to the perfect film's by the least movement, which also names any vacant site, and a distance from the defect is from the nearest of that site and its H. r²SCAN and LAK are meta-GGAs, and HSE06 is a screened hybrid. A shift is a core electron's binding energy, as XPS sees it, less its element's mean in the perfect cell. An initial-state shift has no hole, and is that of the depth of r²SCAN's 1s level, for the metals too. A shift with the hole comes from the cost in total energy of taking an electron from one atom's O 1s, In 3d, Ga 2p or Zn 2p shell and out of the cell, while the valence electrons relax, without spin, and the atoms and the other core electrons are held. That cost less the 1s level's depth is set against its mean over eight O, or two atoms of that metal, drawn at random from the perfect cell, and the difference is added to the initial-state shift. A defect's cell is aligned with the perfect one on the levels of the half of the atoms that lie furthest from the defect. The atoms described are any hydroxyl's O, the nearest metal to any H on metal and, where electrons are trapped, the nearby metal or pair of metals whose spheres gain most s electrons in r²SCAN. Beside an H, those must also match the metals that hold the electrons in our DFT code. If that leaves no O or no metal, the most changed one is added, which is that within 4 Å whose 1s level the defect moves most, up or down. In, Ga and Zn count as bonded to O within 2.65, 2.35 and 2.5 Å, and to H within 2.45, 2.2 and 2.25, and H to O within 1.3.", "film's_making": "The film is modelled by 8 cubic, periodic and stoichiometric cells of 171 atoms, with no surface and no hydrogen of their own. A learned potential cooled each from a melt, at 10 K/ps from 1,900 to 700 K, at no pressure. r²SCAN relaxed the cells to zero pressure, though a cube keeps a shear stress of about 1 GPa, and aged them: it put a vacancy (neutral, and +2) or a proton at each O, or a hydride beside each metal atom, relaxed, undid that and relaxed again, and kept any form that was over 0.04 eV lower with no O–O or metal–metal bond. A wider search can still find lower ones. A sputtered or ALD film isn't made so, and its structure may differ.", "known_errors": "An initial-state shift can have the wrong sign beside a defect: in our first 450 or so defects, r²SCAN's hole added 0.4 to 1.0 eV at a hydroxyl, and took 0.3 to 1.0 eV from a metal with trapped electrons, 0.2 ± 0.1 from a hydride's metal and 0.1 ± 0.2 from an O beside a vacancy. Beside a charged defect that was alone, with no free carriers, the shifts would be roughly 0.2 eV higher for each positive charge and lower for each negative one, which can be 100% of them, and that isn't added. The few drawn atoms leave the zero of the shifts with a hole unsure by about 0.04 eV, or 8% of a shift of 0.5 eV. In five defects' cells, a cutoff of 600 eV or four k-points moved r²SCAN's shifts by at most 0.01 eV, or 2% of their mean size. Between gases, such shifts were within about 5% of those of PySCF with all electrons, though each metal had only two or three gases. No larger cell was tried, and no second code has repeated a film.", "lab_check": "Against hydroxyls' measured O 1s shifts in eight crystalline hydroxides and oxyhydroxides, r²SCAN's were 14% (0.16 eV) off on average, mostly too small, which passes our bar of 25%. LAK's and HSE06's were 12% off. In amorphous InGaZnO₄, ZnGa₂O₄ and ZnAl₂O₄, seven separations of O 1s from a metal's line, less the same in that metal's own oxide, were 92% (0.23 eV) off in r²SCAN, which misses that bar, though the sources themselves scatter by 0.1 to 0.3 eV. The shifts of metal–metal bonds in GaSe and InSe had the right sign and were 33% too small, but are too few for a test. No shift at a vacancy or a hydride was checked.", "series": "XPS shifts: single H atoms in oxygen vacancies in amorphous In–Ga–Zn oxide (In:Ga:Zn = 1:2:1)", "cell": {"name": "cell 3, site 150", "atoms_with_no_defect": "In18 Ga36 Zn18 O99", "side_Å": 12.83, "film's_density_g/cm³": 5.66}, "charge": "−1", "hydrogen_is": "H on metal", "metals_about_the_vacant_site_in_the_perfect_film": "InGa2Zn", "atoms_within_4_Å_of_the_defect_or_described_below,_by_their_numbers_in_this_cell,_xyz_in_Å": "the vacant site: -0.26 -0.19 -0.03; H 170: 0.00 0.00 0.00; Zn 71: 1.05 -1.18 -0.69; In 17: 0.26 1.61 1.10; Ga 53: -1.95 -1.52 0.97; O 152: -1.45 -2.60 -0.48; O 95: 1.27 0.12 2.47; O 148: 1.47 -2.24 0.86; O 158: -3.08 -0.17 0.50; O 120: -1.42 2.54 0.18; O 91: 2.56 -0.19 -1.54; O 100: -1.03 -1.62 2.53; O 150: 1.17 2.77 -0.55; Ga 21: 0.82 -1.66 2.53; O 166: 0.69 -1.96 -2.45; Zn 66: 2.30 1.68 -1.64; O 136: -1.78 -0.16 -3.08; Zn 70: -3.10 1.74 -0.20; In 9: -1.36 -2.25 -2.63; O 98: -0.79 2.13 2.82; O 147: 0.98 1.46 -3.35; Zn 63: 1.66 -0.41 -3.50; In 3: -0.68 3.62 -1.38; Ga 50: -3.31 0.89 -2.42", "about_this_form": ["In r²SCAN this form's highest filled level lies over the conduction edge or within 0.3 eV of it, so in a larger cell the band may take its electrons.", "Its H is bonded as at charge +1, and metals nearby trap the two further electrons. Except in Ga-rich films with no In, such forms nearly always lie over their site's form at +1 in HSE06, even with the Fermi level at the conduction edge."], "atoms": [{"line": "O 1s of atom 98", "is": "the most changed O within 4 Å", "neighbours_(and_how_many_O_each_metal_has)": "Ga at 1.86 Å (5 O), Zn at 1.95 Å (4 O), In at 2.08 Å (5 O)", "from_the_defect_Å": 3.62, "in_the_perfect_film": "Ga at 1.91 Å (5 O), Zn at 2.00 Å (4 O), In at 2.08 Å (5 O), Zn at 2.27 Å (5 O)", "moved_from_there_Å": 0.92, "initial-state_shift_in_r²SCAN_eV": -0.73, "of_which_the_change_from_the_perfect_film_eV": -0.74, "shift_with_the_hole_eV": {"r²SCAN": -0.77, "LAK": -0.79, "HSE06": -0.8}}, {"line": "Zn 2p of atom 71", "is": "the nearest metal to an H on metal", "neighbours": "O at 1.92, 1.95 and 1.99 Å; H at 1.73 Å; nearest metal Zn at 2.98 Å", "from_the_defect_Å": 1.73, "in_the_perfect_film": "O at 1.93, 1.94, 1.95 and 2.03 Å; nearest metal Ga at 3.10 Å", "moved_from_there_Å": 0.27, "initial-state_shift_in_r²SCAN_eV": 0.3, "of_which_the_change_from_the_perfect_film_eV": 0.72, "shift_with_the_hole_eV": {"r²SCAN": 0.02, "LAK": 0.0, "HSE06": 0.03}}, {"line": "Ga 2p of atom 50", "is": "a metal with a share of the trapped electrons", "neighbours": "O at 1.90, 1.96 and 2.08 Å; nearest metal Zn at 2.38 Å", "from_the_defect_Å": 4.02, "in_the_perfect_film": "O at 1.83, 1.86, 1.86 and 1.86 Å; nearest metal In at 2.99 Å", "moved_from_there_Å": 1.04, "s_electrons_gained_in_r²SCAN": 0.21, "initial-state_shift_in_r²SCAN_eV": -0.04, "of_which_the_change_from_the_perfect_film_eV": -0.22, "shift_with_the_hole_eV": {"r²SCAN": -0.58, "LAK": -0.58, "HSE06": -0.65}}, {"line": "Zn 2p of atom 70", "is": "a metal with a share of the trapped electrons", "neighbours": "O at 1.89, 1.98 and 2.04 Å; nearest metal Ga at 2.38 Å", "from_the_defect_Å": 3.44, "in_the_perfect_film": "O at 1.97, 1.98, 2.01, 2.27 and 2.33 Å; nearest metal Zn at 2.96 Å", "moved_from_there_Å": 0.87, "s_electrons_gained_in_r²SCAN": 0.11, "initial-state_shift_in_r²SCAN_eV": 0.11, "of_which_the_change_from_the_perfect_film_eV": 0.23, "shift_with_the_hole_eV": {"r²SCAN": -0.53, "LAK": -0.61, "HSE06": -0.61}}], "other_atoms_within_4_Å": {"columns": "the atom (and its neighbours), its distance from the defect in Å, its initial-state shift in r²SCAN, and the change in that from the perfect film, in eV", "rows": ["In 17 (5 O and 1 H, was 5 O) 1.97 0.09 -0.20", "Ga 53 (4 O, was 5 O) 2.37 0.14 0.23", "O 152 (InGa2) 2.73 0.10 0.23", "O 95 (InGa2) 2.78 -0.14 -0.33", "O 148 (InGaZn) 2.81 -0.05 0.25", "O 158 (Ga2Zn) 2.87 0.26 0.17", "O 120 (In2Zn, was InGaZn) 2.91 -0.85 -0.29", "O 91 (Zn4, was Zn3) 2.99 -0.21 0.51", "O 100 (InGa2) 3.03 0.20 0.34", "O 150 (In2Zn2) 3.06 0.18 0.15", "Ga 21 (4 O) 3.14 -0.14 0.04", "O 166 (InGaZn2) 3.14 -0.28 0.00", "Zn 66 (4 O) 3.29 0.03 0.46", "O 136 (InGa2) 3.41 0.21 -0.12", "In 9 (5 O) 3.49 0.12 0.18", "O 147 (InGaZn2, was GaZn2) 3.78 -0.04 0.32", "Zn 63 (5 O, was 4 O) 3.90 0.00 -0.41", "In 3 (5 O, was 6 O) 3.94 0.18 0.28"]}, "initial-state_shifts_in_r²SCAN_of_the_cell's_98_O": {"mean_change_from_the_perfect_film_of_the_12_within_4_Å_eV": 0.04, "greatest_eV": {"here": 1.06, "at_the_same_sites_in_the_perfect_film": 0.86}, "number_over_+0.8_eV": {"here": 2, "at_the_same_sites_in_the_perfect_film": 1}}, "rough_addition_to_the_shifts_beside_the_defect_if_it_were_alone,_with_no_background_or_free_carriers,_as_a_point_charge_in_the_film's_calculated_static_permittivity_eV": -0.22, "mean_seconds_for_one_hole_on_16_vCPUs,_with_the_last_two_starting_from_r²SCAN's_orbitals": {"the start in PBEsol": 271, "r²SCAN": 398, "LAK": 446, "HSE06": 2894}, "run_times": ["r²SCAN ground state, with core levels and field gradients, in VASP, 2 runs (171 atoms): 829 to 1,114 s each on 16 vCPUs (AMD EPYC, Intel Xeon).", "single points with a core hole in r²SCAN, then LAK, then HSE06, in VASP, 4 runs (171 atoms): 3,886 to 4,135 s each on 16 vCPUs (AMD EPYC, Intel Xeon).", "LAK ground state, with core levels and field gradients, in VASP (171 atoms): 751 s on 16 vCPUs (Intel Xeon).", "HSE06 ground state, with core levels and field gradients, in VASP (171 atoms): 3,161 s on 16 vCPUs (Intel Xeon)."]}